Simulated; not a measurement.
{"reaction": "YCp2F → YCp2 + F", "what": "Loss of F from bis(cyclopentadienyl)fluoroyttrium as a radical, in the gas", "ligands": {"Cp": "cyclopentadienyl"}, "about": "Each species is calculated as one uncharged molecule in vacuum, in its lowest form found, whatever its form in a real solid, liquid or vapour. Molecules are chosen to fill series, and some have never been made.", "series": ["Loss of F from MCp2F as a radical, in the gas", "Loss of X from YCp2X as a radical, in the gas", "Loss of F from YFZ2 as a radical, in the gas"], "method": {"program": "Our DFT code, in Gaussian basis sets, with all electrons and scalar relativity (X2C).", "structures": "Shapes, conformers and spins were searched with the learned potential OrbMol-v2. The lowest few of each spin were then relaxed in PBE0-D3(BJ), which also gave the harmonic vibrations. That used x2c-TZVPPall on C and H, and the energies' basis on other atoms.", "energies": "Single points on those structures, each with a search for lower electronic states, in x2c-TZVPPall (quadruple zeta from K on) with added diffuse functions, and with no counterpoise correction. Open shells are unrestricted, and so is a singlet where that lowers it. Each species has the spin that is lowest in ωB97M-V, which is the main method. ωB97M(2) is a double hybrid. Its second-order term can fail badly for a partly filled d shell, above all in the first row.", "CCSD(T)": "On restricted Hartree–Fock orbitals, in x2c-TZVPPall, plus MP2's change on going to x2c-QZVPPall with added diffuse functions. Hf to Hg instead have cc-pwCVTZ-PP and cc-pwCVQZ-PP, with core potentials. The valence is correlated, with any shells just under it, and the rest is frozen. It isn't extrapolated to a complete basis.", "ωB97M-V in PySCF": "A repeat in a second code, PySCF, on the same structures, in def2-TZVPPD, which has core potentials beyond Kr and otherwise no relativity.", "thermal_terms": "An ideal gas at 1 bar, of rigid rotors with PBE0-D3(BJ)'s unscaled harmonic vibrations. The entropy of modes under about 100 cm⁻¹ is damped by Grimme's formula. Only one conformer counts, so entropies and free energies of floppy molecules are rough. All the methods share these terms, and the spin–orbit shift.", "charges_and_bond_orders": "Intrinsic charges and spin populations come from our DFT code's own form of intrinsic atomic orbitals, and bond orders are Wiberg–Mayer indices in similar orbitals.", "spin_orbit_coupling": "Its shift is that of self-consistent two-component PBE0, in a triple-zeta basis with spin–orbit core potentials on heavy atoms. A light degenerate radical has its first-order lowering instead, and a free F, Cl or Br atom has its hydride's shift plus that lowering (an atom's from our DFT code's built-in PBE atom)."}, "check_against_measurements": "This reaction counts as unchecked, as the check had too few cases like it. On 30 measured transition metals' bond enthalpies (nearly all to F, Cl or methyl, and none of them to Zr or Hf), ωB97M-V is off by a mean of 18 kJ/mol (4.8%), and passes the marks that were set beforehand.", "check_of_the_search": "Of 139 random reactions that were searched again, with 2.5 times the effort and other random starts, 0 of 263 species and 2 of 32 saddles came out over 4 kJ/mol lower. The largest fall in a barrier was 41 kJ/mol (13%). The reaction enthalpies moved by a mean of 0.1 kJ/mol (0.04%). That leaves out 1 whose repeat hadn't ended.", "doubts": ["Some of these results are doubtful; see the notes after them."], "products_less_reactants": {"enthalpy_at_298_K_kJ_per_mol": {"ωB97M-V": 668.1, "PBE0-D3(BJ)": 645.5, "r²SCAN-D4": 659.5, "ωB97M(2)": 653.9, "CCSD(T)": 659.7, "ωB97M-V in PySCF": 664.8}, "agreement": "The 6 values agree on its sign. They span 23 kJ/mol, or 3% of ωB97M-V's.", "its_parts_kJ_per_mol": {"ωB97M-V electronic energy": 672.4, "spin–orbit shift": -1.7, "PBE0-D3(BJ) zero-point energy": -4.8, "heating to 298 K": 2.2}, "PBE0-D3(BJ)_entropy_at_298_K_J_per_mol_K": 126, "ωB97M-V_Gibbs_energy_at_1_bar_kJ_per_mol": {"298 K": 631, "500 K": 604, "700 K": 578}, "D3(BJ)_dispersion's_part_of_PBE0's_value_kJ_per_mol": 3.8}, "the_broken_bond_in_PBE0-D3(BJ)": {"ligand": "F", "distances_Å": {"Y–F": 2.009}, "bond_order": 0.76, "relaxed_force_constant_N_per_m": 271, "ligand's_intrinsic_charge_e": -0.56, "ligand's_Bader_charge_e": -0.79, "electronic_energy_to_part_the_unrelaxed_fragments_kJ_per_mol": 651, "their_relaxation_afterwards_kJ_per_mol": {"the rest": -2, "the ligand": 0}}, "ceilings_on_the_rate": {"method": "A rough ceiling, as no path was searched: the equilibrium constant, times the rate at which the two products would rejoin if every collision of hard spheres 5 Å across did so, and at most kT/h. A barrier to rejoining, a change of spin or the need to line up makes the real rate lower, perhaps by powers of ten. It's the forward rate alone, in the high-pressure limit, so a small molecule at a reactor's pressure can be far slower, and a surface far faster. The rates aren't checked against measurements, and an error of 10 kJ/mol changes one 8-fold at 300 °C. The methods share their entropies, whose error can be tenfold too, and isn't in the spread.", "200 °C": {"log10_of_the_rate_per_s": {"ωB97M-V": -57.1, "PBE0-D3(BJ)": -54.6, "r²SCAN-D4": -56.2, "ωB97M(2)": -55.6, "CCSD(T)": -56.2}, "spread_across_methods_in_powers_of_ten": 2.5, "in_ωB97M-V": {"set_by": "the products' parting", "ΔH_kJ_per_mol": 668, "log10_of_the_prefactor_of_exp(−ΔH/RT)_per_s": 16.6}}, "300 °C": {"log10_of_the_rate_per_s": {"ωB97M-V": -44.3, "PBE0-D3(BJ)": -42.2, "r²SCAN-D4": -43.5, "ωB97M(2)": -43.0, "CCSD(T)": -43.5}, "spread_across_methods_in_powers_of_ten": 2.1, "in_ωB97M-V": {"set_by": "the products' parting", "ΔH_kJ_per_mol": 668, "log10_of_the_prefactor_of_exp(−ΔH/RT)_per_s": 16.6}}, "400 °C": {"log10_of_the_rate_per_s": {"ωB97M-V": -35.2, "PBE0-D3(BJ)": -33.5, "r²SCAN-D4": -34.6, "ωB97M(2)": -34.1, "CCSD(T)": -34.6}, "spread_across_methods_in_powers_of_ten": 1.8, "in_ωB97M-V": {"set_by": "the products' parting", "ΔH_kJ_per_mol": 668, "log10_of_the_prefactor_of_exp(−ΔH/RT)_per_s": 16.6}}}, "species": [{"species": "YCp2F", "name": "bis(cyclopentadienyl)fluoroyttrium", "formula": "C10H10FY", "spin": "singlet", "starts_relaxed": {"by the learned potential": 32, "by DFT, until clearly higher": 1}, "in_PBE0-D3(BJ)": {"bonds_to_the_centre": [{"ligand": "Cp", "count": 2, "binds": "by 5 of its 5 possible donor atoms", "distances_Å": {"Y–C": [2.626, 2.629, 2.63, 2.631, 2.647]}, "sum_of_those_bonds'_orders": 1.0, "ligand's_intrinsic_charge_e": -0.42}, {"ligand": "F", "count": 1, "distances_Å": {"Y–F": 2.009}, "bond_order": 0.76, "relaxed_force_constant_N_per_m": 271, "ligand's_intrinsic_charge_e": -0.56}], "angles_degrees": {"Cp–Y–Cp": [132], "Cp–Y–F": [114]}, "centre's_charge_e": {"intrinsic": 1.41, "Bader": 2.07}, "dipole_moment_D": 2.06, "highest_filled_level_eV": -6.65, "orbital_gap_eV": 5.23, "zero_point_energy_kJ_per_mol": 443.8, "entropy_at_298_K_J_per_mol_K": 458, "strongest_harmonic_infrared_bands_[cm⁻¹,km/mol]": [[321, 66], [544, 124], [788, 40], [798, 365], [1039, 74]], "atoms_Å": "Y 0.000 0.000 0.000; C 2.028 1.138 1.221; C 2.076 -0.214 1.599; C 0.946 -0.481 2.406; C 0.212 0.715 2.540; C 0.870 1.714 1.796; H 2.751 1.646 0.599; H 2.834 -0.926 1.307; H 0.710 -1.426 2.876; H -0.699 0.841 3.106; H 0.565 2.748 1.714; C -2.060 -0.149 -1.634; C -2.136 1.128 -1.038; C -2.440 0.958 0.331; C -2.532 -0.424 0.585; C -2.296 -1.107 -0.631; H -1.831 -0.356 -2.668; H -2.021 2.074 -1.549; H -2.580 1.748 1.053; H -2.768 -0.880 1.535; H -2.312 -2.179 -0.773; F 1.126 -0.690 -1.514"}}, {"species": "YCp2", "name": "bis(cyclopentadienyl)yttrium", "formula": "C10H10Y", "spin": "doublet", "⟨S²⟩_in_ωB97M-V": 0.751, "starts_relaxed": {"by the learned potential": 32, "by DFT, until clearly higher": 3}, "in_PBE0-D3(BJ)": {"bonds_to_the_centre": [{"ligand": "Cp", "count": 2, "binds": "by 5 of its 5 possible donor atoms", "distances_Å": {"Y–C": [2.611, 2.612, 2.614, 2.622, 2.627]}, "sum_of_those_bonds'_orders": 1.11, "ligand's_intrinsic_charge_e": -0.4}], "angles_degrees": {"Cp–Y–Cp": [136]}, "centre's_charge_e": {"intrinsic": 0.79, "Bader": 1.38}, "centre's_intrinsic_spin_population": 0.97, "dipole_moment_D": 0.14, "highest_filled_level_eV": -3.43, "orbital_gap_eV": 1.95, "zero_point_energy_kJ_per_mol": 439.0, "entropy_at_298_K_J_per_mol_K": 425, "strongest_harmonic_infrared_bands_[cm⁻¹,km/mol]": [[788, 168], [795, 180], [851, 52], [1038, 49], [3229, 101]], "atoms_Å": "Y 0.000 0.000 0.000; C 0.299 0.209 -2.585; C 0.656 -1.117 -2.268; C 1.850 -1.074 -1.516; C 2.226 0.276 -1.367; C 1.263 1.071 -2.023; H -0.562 0.514 -3.163; H 0.127 -2.008 -2.573; H 2.388 -1.929 -1.133; H 3.102 0.641 -0.851; H 1.276 2.148 -2.100; C -2.515 0.608 -0.362; C -2.476 -0.087 0.864; C -1.775 0.711 1.792; C -1.385 1.902 1.142; C -1.846 1.837 -0.189; H -2.990 0.266 -1.269; H -2.919 -1.052 1.060; H -1.582 0.462 2.825; H -0.852 2.728 1.589; H -1.716 2.599 -0.943"}}, {"species": "F", "name": "fluorine atom", "formula": "F", "smiles": "[F]", "spin": "doublet", "⟨S²⟩_in_ωB97M-V": 0.752}], "notes_on_the_results": {"doubts": ["Our DFT code warned of YCp2 in CCSD(T) (large singles), so that method's value is less sure."]}, "run_times": ["search over shapes, conformers and spins, with the learned potential OrbMol-v2, 2 runs (21 to 22 atoms): 103 to 161 s each on 4 vCPUs (AMD EPYC).", "PBE0-D3(BJ) relaxations and vibrations, in our DFT code (22 atoms): 139 s on 16 vCPUs (AMD EPYC).", "single points in four functionals, with PBE0's charges and bond orders, in our DFT code (22 atoms): 88 s on 16 vCPUs (AMD EPYC).", "PBE0-D3(BJ) relaxations and vibrations, in our DFT code (21 atoms): 814 s on 8 vCPUs (AMD EPYC).", "single points in four functionals, with PBE0's charges and bond orders, in our DFT code (21 atoms): 491 s on 8 vCPUs (AMD EPYC).", "PBE0-D3(BJ) relaxations and vibrations, in our DFT code (1 atoms): 4 s on 4 vCPUs (AMD EPYC).", "single points in four functionals, with PBE0's charges and bond orders, in our DFT code (1 atoms): 3 s on 4 vCPUs (AMD EPYC).", "PBE0 single points without and with spin–orbit coupling, in our DFT code, 2 runs (21 to 22 atoms): 18 to 301 s each on 8 vCPUs (AMD EPYC).", "CCSD(T) in a triple-zeta basis, and MP2 in a quadruple-zeta one, in our DFT code, 2 runs (21 to 22 atoms): 31 to 146 s each on one H200.", "PBE0 single points without and with spin–orbit coupling, in our DFT code (2 atoms): 3 s on 4 vCPUs (AMD EPYC).", "CCSD(T) in a triple-zeta basis, and MP2 in a quadruple-zeta one, in our DFT code (1 atoms): 4 s on 4 vCPUs (AMD EPYC).", "PBE0-D3(BJ) single points of the two unrelaxed fragments, in our DFT code (21 atoms): 44 s on 8 vCPUs (AMD EPYC)."]}